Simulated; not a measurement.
{"formula": "Zr2MoAl3", "space_group": "R-3m", "property": "magnetic ground state among collinear orders", "method": {"name": "r²SCAN", "program": "dft", "known_error": "On metals with no moment on V to Ni or in an f shell in our tests, it told rightly whether a magnet has a net moment or is an antiferromagnet in 4 of 7, gave moments to 7 of 18 that have no magnetic order, and made weak magnets' moments several times too large. Its competing phases and elements may have used any of our builds. Put on one zero, their energies agreed within 0.13 meV per atom in nine of ten, but about one magnetic run in fifty ended in another state."}, "notes": ["The moments are spins alone, and a site's is that within a sphere whose radius is about 0.4 of its atom's shortest bond."], "caution": "Some of these results are doubtful; see the notes after them.", "values": {"magnetic_order": "ferromagnetic", "kind_of_order_is_decided_in_this_method": false, "net_moment_μB_per_formula_unit": 0.34, "magnetisation_T": 0.037, "site_moments_μB": {"Zr": 0.12, "Mo": -0.04}, "spin_polarisation_at_fermi_level_percent": -9, "list_of_orders": [{"order": "parallel spins", "energy_meV_per_magnetic_atom": 0}, {"order": "no moments", "energy_meV_per_magnetic_atom": 0.8}]}, "structure": {"cell": {"a": 5.321, "c": 13.128}, "sites": [["Zr", "6c", 0, 0, 0.3718], ["Mo", "3a", 0, 0, 0], ["Al", "9d", 0.5, 0, 0.5]], "relaxed_in": "r²SCAN", "starting_structure": "a calculated one from the Alexandria database"}, "ground_state": {"method": "r²SCAN", "program": "dft", "energy_above_hull_meV_per_atom": 22}, "notes_on_the_results": {"notes": ["By their coarse meshes of k-points, the list's energies can be several meV off.", "The polarisation is averaged over about 0.1 eV, and is negative since it favours the minority spin.", "The magnetic order is undecided, since the lowest states are too close to rank with confidence. One of them has no moments, and the values are for another. DFT often gives a metal weak moments that the real one lacks, so this one's may not be real.", "This is the lowest state found from seven collinear starts. The list's distances and energies, per Zr, are from rougher runs with fewer k-points, on the structure relaxed from parallel spins. With the full k-points, and relaxed only where that promised a gain, the best other state lies 1.0 meV per Zr higher."]}}